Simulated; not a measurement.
{"step": "C2H5* → CH3CH* + H*", "face": "C49-TiSi₂(021)", "about": "Part of a network of reactions for the thermal atomic layer deposition of TiSi2 on itself. The slab was cut from the crystal at rev-vdW-DF2's lattice (a = 3.537, b = 13.585, c = 3.572 Å), and is 8.6 Å thick, with its lowest 56% of atoms held and Si outermost. In rev-vdW-DF2 it had the lowest surface energy, by only 0.1%, of 34 endings of 9 low-index faces that aren't polar, each in its smallest cell, at chemical potentials midway between those of the film's equilibria with its two neighbouring solids. In rev-vdW-DF2's tests of this slab with Cl, CO and an adatom, a finer k-mesh than the energies' moved an energy of adsorption by up to 0.010 eV (0.7%), a wider cell (where the site was the same) by 0.01 eV (0.8%), and more held layers by 0.04 eV (3.3%), where the percentages are of those energies' mean size. By rev-vdW-DF2's static energies this ending would take up more Si even at the film's Si-poor limit, so a lone fragment here binds to a face that would probably be partly covered. The solid TiSi2 of a cycle's reactions is the usual form, against which this one's static energy is -0.015 eV an atom in rev-vdW-DF2. The film is taken to be this form of the crystal, though it may grow in another, or be amorphous.", "method": "Plane-wave PAW DFT in our DFT code. rev-vdW-DF2 made the structures and vibrations, from starts that learned potentials proposed, and r²SCAN+rVV10, optB88-vdW and RPBE are single points on those structures. optB88-vdW is close kin to rev-vdW-DF2, so their agreement shows little, and RPBE has no dispersion, so it binds large fragments too weakly. A star marks what is adsorbed. Each fragment is alone in its cell on a clean face, where a film that grows is crowded and rough. Energies are electronic, with no zero-point energy unless they say so. The slab is Ti30Si60, with its lowest 50 atoms held, in a cell of 1.36 nm² by 25 Å, with a dipole correction. Its k-mesh is 2×2 shifted for structures and 3×3 for energies, which are extrapolated from a Gaussian smearing of 0.2 eV. Each energy had a search for lower electronic states. rev-vdW-DF2's also tested for a magnet, and the other methods have spin only where it found one. Wavenumbers are with the slab held still, so by the reduced mass the stretch of a bond to one of its atoms is too low, by up to about half where that atom is much the lighter. Reactants and products are each at their lowest found, and apart, from runs that aren't among those timed here. Atoms count as bonded within 1.22 times the sum of their covalent radii plus 0.1 Å, and hollows of different stacking aren't told apart.", "search": "The learned potential PET-MAD began 18 scans and 40 guesses with the bonds half made, and refined the lowest, which it also tried at 24 other places. Another learned potential climbed from 32 copies of the lowest tops. DFT tried 3 of the lowest paths, and a lower one may exist. Moves between sites and conformers are taken to be faster than the step. One calculator jumped between all these structures, which is the likely cause of any warning on its trajectory's energy.", "known_errors": ["Against 15 barriers of small molecules on Ru, Rh, Ir and NiAl, derived from measurements (three are those of functionals that match molecular beams, one of them RPBE), the mean absolute error was 0.41 eV (46% of the mean size) in rev-vdW-DF2, 0.50 (55%) in r²SCAN+rVV10, 0.35 (39%) in optB88-vdW and 0.16 (18%) in RPBE. On average rev-vdW-DF2 put the 7 from the gas 0.56 eV (77%) too low, the 5 splittings on the surface 0.29 eV (31%) too low and the 3 recombinations 0.28 eV (22%) too high. In rev-vdW-DF2, 29 differences between them of over 0.2 eV (0.87 on average) were 58% off, and 86% had the right sign. So rev-vdW-DF2 missed our pass mark (0.2 eV and 25%, with differences under 50% off and 85% right in sign). RPBE met it. Trends between faces are barely tested. No measured case had a halogen, a precursor or a large ligand, or was on Mo or a silicide.", "A random 162 steps were searched again on PET-MAD alone, about three times as hard and from another seed. In rev-vdW-DF2 its top was over 0.1 eV lower (about 14% of a typical barrier) in 24, and that much higher in 11. Only 10 of the lower ones were converged saddles that lead to the products, and those were at most 0.5 eV lower.", "As a test of the program alone, VASP made r²SCAN+rVV10 single points on the same structures for 1099 steps of smaller fragments without spin. Its barriers differed from our DFT code's by a mean 0.004 eV (0.6% of their mean size), and by at most 0.03."], "outcome": "The top is a saddle that was converged on DFT's forces, with a negative curvature along its mode. DFT relaxations from its two sides gave the structures before and after it. Those could stop at 0.05 eV/Å, so either may be a shelf and no true minimum.", "top_above_the_reactants_eV": {"rev-vdW-DF2": 0.94, "r²SCAN+rVV10": 1.03, "optB88-vdW": 0.96, "RPBE": 1.05, "range": "0.11 eV, 11% of their mean size (0.09 eV without RPBE)"}, "reaction_energy_eV": {"rev-vdW-DF2": 0.48, "r²SCAN+rVV10": 0.48, "optB88-vdW": 0.47, "RPBE": 0.57, "range": "0.10 eV, 20% of their mean size (0.01 eV without RPBE)", "signs": "agree"}, "rates": {"about": "By transition-state theory, at kT/h over the highest in free energy of the top and the two sides, with no tunnelling, diffusion or count of equivalent paths. Where two fragments meet, a constant is per site, and is to be multiplied by both coverages. The adsorbate's atoms vibrate harmonically on a rigid slab, with imaginary modes and those under 50 cm⁻¹ raised to that, which understates the entropy of what is loosely bound.", "°C": [200, 300, 400], "forward": {"rev-vdW-DF2_zero_point_change_to_the_top_eV": -0.16, "rev-vdW-DF2_prefactor_over_the_top_at_300_°C_per_s": "3.5e+12", "log10_rate_constant_per_s": {"rev-vdW-DF2": [4.2, 5.7, 6.8], "r²SCAN+rVV10": [3.3, 5.0, 6.1], "optB88-vdW": [4.0, 5.5, 6.6], "RPBE": [3.0, 4.7, 5.9], "range": [1.2, 1.0, 0.9], "range_without_RPBE": [0.9, 0.7, 0.7]}}, "backward": {"rev-vdW-DF2_zero_point_change_to_the_top_eV": -0.03, "rev-vdW-DF2_prefactor_over_the_top_at_300_°C_per_s": "5.7e+12", "log10_rate_constant_per_s": {"rev-vdW-DF2": [8.1, 8.9, 9.5], "r²SCAN+rVV10": [7.2, 8.2, 8.9], "optB88-vdW": [7.8, 8.7, 9.3], "RPBE": [7.9, 8.8, 9.4], "range": [0.9, 0.7, 0.6], "range_without_RPBE": [0.9, 0.7, 0.6]}}}, "in_rev-vdW-DF2": {"apart": {"C2H5*": "C to 1 Si; H to 1 Ti", "CH3CH*": "C to 1 Si and 1 Ti", "H*": "H to 1 Si"}, "along_the_path": {"before": {"eV_against_the_top_on_the_structures_mesh": -0.94, "parting_C1–H2_Å": 1.13, "bonded": "C to 1 Si; H to 1 Ti"}, "top": {"eV_against_the_top_on_the_structures_mesh": 0.0, "parting_C1–H2_Å": 1.84, "bonded": "C to 1 Si and 1 Ti; H to 1 Si and 1 Ti"}, "after": {"eV_against_the_top_on_the_structures_mesh": -0.12, "parting_C1–H2_Å": 2.6, "bonded": "C to 1 Si and 1 Ti; H to 1 Si and 1 Ti"}}, "at_the_top": {"bonds_to_the_slab_Å": {"C1–Si(s)": [1.86], "C1–Ti(s)": [2.36], "H2–Si(s)": [1.73], "H2–Ti(s)": [1.86]}, "own_bonds_Å": {"C1–H3": 1.1, "C1–C4": 1.52, "C4–H5": 1.1, "C4–H6": 1.1, "C4–H7": 1.1}, "bader_charge_e": -1.31, "bader_charges_e": {"C1": -0.97, "H2": -0.4, "H3": 0.02, "C4": 0.04, "H5": -0.0, "H6": -0.0, "H7": 0.0}, "work_function_eV": {"clean": 4.95, "with_it": 4.73}, "d_band_centre_of_the_bonded_atoms_when_clean_eV": 1.01, "largest_move_of_a_slab_atom_Å": 0.15, "wavenumbers_cm-1": "291i 118 149 219 276 322 537 598 935 968 1003 1031 1218 1333 1353 1428 1429 2907 2927 2957 3003", "structure_Å": "C1 0.00 0.00 0.95; H2 0.49 1.73 0.57; H3 -0.86 0.59 1.31; C4 0.87 -0.47 2.10; H5 1.66 -1.16 1.78; H6 1.35 0.38 2.61; H7 0.25 -1.00 2.86; Ti(s) 1.06 0.86 -0.98; Si(s) -0.68 -1.15 -0.35; Si(s) 0.93 3.32 0.03"}}, "run_times": ["a search for a fragment's poses with the learned potential PET-MAD (97 atoms): 186 s on 16 vCPUs (Intel Xeon).", "a search for a step's saddles with the learned potential PET-MAD (97 atoms): 1,714 s on 16 vCPUs (Intel Xeon).", "rev-vdW-DF2 search for a saddle and its ends in our DFT code, with the learned potential PET-MAD choosing the steps (97 atoms): 907 s on 16 vCPUs (AMD EPYC).", "rev-vdW-DF2 relaxation of a slab in our DFT code (90 atoms): 52 s on 16 vCPUs (Intel Xeon).", "rev-vdW-DF2 single point on a slab in our DFT code, with a search for lower electronic states, 3 runs (90 to 97 atoms): 31 to 650 s each on 16 vCPUs (AMD EPYC, Intel Xeon).", "r²SCAN+rVV10 single point on a slab in our DFT code, with a search for lower electronic states, 2 runs (90 to 97 atoms): 119 to 213 s each on 16 vCPUs (AMD EPYC, Intel Xeon).", "optB88-vdW single point on a slab in our DFT code, with a search for lower electronic states, 2 runs (90 to 97 atoms): 33 to 60 s each on 16 vCPUs (AMD EPYC).", "RPBE single point on a slab in our DFT code, with a search for lower electronic states, 2 runs (90 to 97 atoms): 44 to 48 s each on 16 vCPUs (AMD EPYC).", "searches for saddles and their ends with a learned potential, and not DFT (97 atoms): 19 s on one shared H100.", "rev-vdW-DF2 force constants of an adsorbate by finite differences in our DFT code, 2 runs (97 atoms): 282 to 879 s each on 16 vCPUs (AMD EPYC, Intel Xeon)."]}